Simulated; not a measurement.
{"formula": "LaFeNi2", "space_group": "P6_3/mmc", "property": "Bader charges", "method": {"name": "r²SCAN, with Bader's analysis of the density", "program": "our DFT code", "known_error": "In our tests on over 100 crystals, our DFT code's and VASP's mean charges of an element differed by 0.01 e in the median, and by about 0.3 e at most, in perchlorates, where our DFT code's match a calculation with all the electrons."}, "notes": ["A Bader charge is not an oxidation state: in a salt it's usually smaller, and in an alloy it also counts how the atoms share the space.", "Our own script averages the atoms' charges, and gives any maximum of the density on a bond between two like atoms of a non-metal or metalloid to those atoms.", "Electrons between the atoms, as in an electride, count as an atom's unless the density has a maximum there.", "The remaining notes are on the crystal's structure and ground state.", "r²SCAN puts the magnetic metals Cr, Fe and Co too low in energy beside many of their compounds, so one that has been made can seem unstable, most of all where that element is among its competing phases.", "r²SCAN can give a metal moments that are too large, or that the real one lacks, and can choose the wrong order."], "values": {"mean_charges_e": {"La": 1.41, "Fe": -0.01, "Ni": -0.7}, "mean_basin_volumes_Å3": {"La": 23.0, "Fe": 16.1, "Ni": 16.2}}, "structure": {"cell": {"a": 4.11, "c": 9.78}, "sites": [["La", "2c", "1/3", "2/3", 0.25], ["Fe", "2a", 0, 0, 0], ["Ni", "4f", "1/3", "2/3", 0.5387]], "relaxed_in": "r²SCAN", "starting_structure": "a calculated one from the Alexandria database"}, "ground_state": {"method": "r²SCAN", "program": "our DFT code", "energy_above_hull_meV_per_atom": 43, "magnetic_order": "antiferromagnetic"}, "run_times": {"this_property": ["Our DFT code, r²SCAN single point with Bader charges (8 atoms, 720 k-points, spin-polarised): 18 s on 16 vCPUs (AMD EPYC)."]}}